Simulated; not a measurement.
{"film": "amorphous In–Ga–Zn oxide (In:Ga:Zn = 3:1:2)", "defect": "an oxygen vacancy", "series": "Oxygen vacancies in amorphous In–Ga–Zn oxide (In:Ga:Zn = 3:1:2), from site to site", "method": "Plane-wave PAW DFT in our DFT code, at the one k-point (¼, ¼, ¼) and at the film's own fixed lattice. r²SCAN found the structures, with the middle of a smooth cutoff at 330 eV in the searches and then at 540 eV. HSE06, DD-PBE0 and HISS are single points at those structures, at 510 eV. DD-PBE0 has 1/ε∞ = 0.26 of exact exchange, by the film's calculated ε∞, and HISS is a double range-separated hybrid. An even number of electrons was relaxed without spin, and then tested for a lower magnetic state in r²SCAN, but in the hybrids only at saddles with a narrow gap. \"HSE06, relaxed\" is no single point, but has each structure converged again in HSE06. At each charge DFT relaxed starting structures about the site, and for a full shell that stayed there a learned potential proposed more. The lowest form at the site was taken, which needn't be the lowest in the cell. Where hops were searched, it then settled, step by step, into any lower minimum that it reaches with its electrons kept, either over less than 0.2 eV or, if that minimum is no hop away, by a way no higher than its lowest hop. Values are for the settled form unless they say otherwise. A vacancy lies at that O site of the perfect film which is left over when all O are matched to those by the least movement, so it can move while trapped electrons stay on some of the same metals. An ionised one often settles at another site, and its main level then includes that move. Annealing, which wasn't done, would let an ionised one find lower sites and the glass close up further about it, and so raise its levels. A formation energy has the Fermi level at the conduction edge, counts O from ½O₂ and H from ½H₂ at rest, and has Kumagai and Oba's correction for a charge's images. A level (q/q′) is the Fermi level at which those charges tie. Levels are counted from the same method's conduction edge in the perfect cell, with its atoms at rest, so a negative one is in the gap and a positive one in the band. That edge is at Γ, from a 2×2×2 mesh. Electrons that spread over more than a quarter of the atoms are the band's, and give no value. Atoms' shares and charges, lengths and harmonic wavenumbers are r²SCAN's. A free energy adds the ideal gas and three modes for each atom that comes or goes, and no other change in the film's vibrations or edges. To see whether the glass itself had relaxed, each full shell's form was undone, with any missing O put back in the best of up to 25 holes. A form one hop away wasn't, and may include such a gain. It's the end of one of the lowest few hops, and others may end lower. In, Ga and Zn count as bonded to O within 2.65, 2.35 and 2.5 Å, and to H within 2.45, 2.2 and 2.25. A bond to O is broken or made if it passes that by 0.15 Å on both sides. Coordinates are in Å from the O, the vacant site, the H or the middle of two H.", "film's_making": "The film is modelled by 7 cubic, periodic and stoichiometric cells of 168 atoms, with no surface and no hydrogen of their own. A learned potential cooled each from a melt, at 10 K/ps from 1,900 to 700 K, at no pressure. 1 more of this film's cells was dropped for beginning to crystallise. r²SCAN relaxed the cells to zero pressure, though a cube keeps a shear stress of about 1 GPa, and aged them: it put a vacancy (neutral, and +2) or a proton at each O, or a hydride beside each metal atom, relaxed, undid that and relaxed again, and kept any form that was over 0.04 eV lower with no O–O or metal–metal bond. A wider search can still find lower ones. A sputtered or ALD film isn't made so, and its structure may differ.", "known_errors": "At 34 sites r²SCAN's search was repeated with twice the effort and another seed. Of their 60 forms, 49 kept their energy within 0.05 eV. Seven came out lower, by up to 0.4 eV (about 30% of r²SCAN's gap), and four higher, by up to 0.75. Forms in five compositions were relaxed again in cells eight times as large, in r²SCAN at the lower cutoff and with no new search. Some bare vacancies then gave their electrons to the band, and fell by 0.4 to 1.5 eV (30% of r²SCAN's gap or more), so the small cell can hold forms that a film wouldn't. They were all three neutral ones whose filled level lay within 0.3 eV of the conduction edge, three of 13 from there to 0.7, and seven of nine at +1 within 0.6, but none of 13 deeper forms. With electrons kept at the defect, 39 levels moved by 0.05 eV (root mean square; 4% of that gap), and 81 formation energies by 0.06, but 20 others, in which more than five atoms move over 0.5 Å, by 0.18 (15%). At the same structures, 16 r²SCAN levels differed in VASP by 0.04 eV, and 40 formation energies by 0.07 (root mean squares; 3 and 5% of the gap). From each method's conduction edge, 29 levels lay on average 0.57 eV higher in r²SCAN than in the RPA with G₀W₀'s edge, and 0.40 higher in HSE06 (19 and 14% of G₀W₀'s gap). DD-PBE0's and HISS's differed from the RPA's by 2 and 5% of it (root mean squares), though their gaps are 17% wider. Where the ionised vacancy barely stays at its site, how far it settles depends on the search. ", "lab_check": "We found no measured thermodynamic level or formation energy of this defect in an amorphous film, so those and their trends with composition are unchecked. In crystalline ZnO, each method makes the vacancy deep, with no stable +1 charge, as is observed. Its filled level's depth there was 32% (1.0 eV) less than its absorption peak's energy in HSE06, which misses our bar of 0.8 eV, and 9 to 11% less in DD-PBE0 and HISS. With no bar set, 53 neutral vacancies' filled levels in amorphous InGaZnO₄ were compared with the mean optical depths of states in two sorts of transistor, which were put down to vacancies only by comparison with DFT. On average HSE06's were 17 and 31% too shallow, DD-PBE0's 36 and 13% too deep, and HISS's within 15%. HSE06's gap of amorphous InGaZnO₄ is 21% under measured ones, and DD-PBE0's and HISS's are 8 to 9% over.", "cell": {"atoms": "In36 Ga12 Zn24 O96", "side_Å": 13.01, "film's_density_g/cm³": 6.19}, "site": "cell 5, site 86 (In4), an O that was chosen at random, apart from its cell's others", "that_O_in_the_perfect_film": {"its_metals_(and_how_many_O_each_has)": "In at 2.08 Å (5 O), In at 2.16 Å (5 O), In at 2.20 Å (6 O), In at 2.28 Å (6 O)", "Bader_charge_e": -1.29, "electron's_potential_energy_over_the_mean_at_O_eV": -0.43, "atoms_within_3.5_Å_xyz": "O 0.00 0.00 0.00; In 0.86 -0.29 -1.87; In -0.17 -1.26 1.74; In -1.74 1.33 0.19; In 1.78 1.25 0.67; O -0.01 2.47 1.19; O -1.72 0.29 2.18; O 1.50 0.04 2.41; O 1.86 1.62 -1.44; O -0.94 -2.84 0.61; O 0.08 -2.17 -2.34; O -1.96 1.77 -1.86; O 1.76 -2.81 -0.09; Ga 0.08 -3.27 -0.88"}, "cell's_gap_eV": {"r²SCAN": 1.22, "HSE06": 2.31, "DD-PBE0": 3.1, "HISS": 3.22, "HSE06, relaxed": 2.38}, "calculated_static_permittivity_in_the_correction": 13.9, "charges": [{"charge": "+2", "starting_structures": "26, of which 1 went to another place or bonding", "film's_change": {"furthest_move": "Ga by 1.06 Å", "move_over_0.5_Å": "2 Ga, 7 O and 1 Zn", "bonds_broken": "2 In–O, 2 Ga–O and 2 Zn–O", "bonds_made": "3 In–O and 3 Ga–O"}, "atoms_within_3.5_Å_xyz": "In 0.52 -0.07 -1.93; O -1.20 0.10 1.85; In -1.91 1.22 0.28; In 0.10 -1.52 1.87; O -1.46 0.89 -1.70; In 1.95 1.28 0.74; O 0.05 2.36 1.04; O 1.77 1.50 -1.33; O 1.71 -0.17 2.19; O -0.15 -1.99 -2.17; O -0.96 -2.84 0.70; O 1.65 -2.65 0.12; Ga 0.04 -3.22 -0.82", "formation_energy_eV": {"r²SCAN": 3.83, "HSE06": 4.09, "DD-PBE0": 4.81, "HISS": 5.27, "HSE06, relaxed": 4.11}, "of_which_the_images'_correction_in_r²SCAN_eV": 0.33, "a_lower_form_one_hop_away": {"hop": "the vacancy moves", "barrier_in_r²SCAN_eV": 0.27, "formation_energy_eV": {"r²SCAN": 2.7, "HSE06": 2.8, "DD-PBE0": 3.49, "HISS": 3.69, "HSE06, relaxed": 2.85}}}, {"charge": "+1", "starting_structures": "6", "trapped_electrons": {"of_the_highest_filled_level": "In with 4 O has 24% (and gains 0.45 e), In with 5 O has 5% (and gains 0.12 e)", "closest_of_those_metals": "In–In at 3.11 Å, against 3.11 in the perfect film"}, "film's_change": {"furthest_move": "Ga by 1.13 Å", "move_over_0.5_Å": "1 Ga and 1 O", "bonds_broken": "1 Ga–O", "bonds_made": "2 In–O and 1 Ga–O"}, "trapped_electrons'_Kohn–Sham_level_eV": {"r²SCAN": -0.56, "HSE06": -1.09, "DD-PBE0": -1.81, "HISS": -1.64, "HSE06, relaxed": -1.07}, "formation_energy_eV": {"r²SCAN": 3.75, "HSE06": 3.75, "DD-PBE0": 4.13, "HISS": 4.53, "HSE06, relaxed": 3.76}, "of_which_the_images'_correction_in_r²SCAN_eV": 0.08}, {"charge": "0", "starting_structures": "35", "trapped_electrons": {"of_the_highest_filled_level": "In with 4 O has 22% (and gains 0.77 e), In with 5 O has 5% (and gains 0.15 e)", "closest_of_those_metals": "In–In at 2.97 Å, against 3.11 in the perfect film"}, "film's_change": {"furthest_move": "Ga by 1.10 Å", "move_over_0.5_Å": "1 Ga", "bonds_broken": "1 Ga–O", "bonds_made": "1 In–O and 1 Ga–O"}, "atoms_within_3.5_Å_xyz": "In 0.61 -0.24 -1.59; In 0.01 -1.33 1.68; In -1.84 1.27 0.24; In 1.90 1.28 0.62; O -1.32 0.27 1.99; O 0.07 2.46 1.06; O 1.68 -0.07 2.25; O 1.89 1.71 -1.45; O -0.99 -2.80 0.60; O 0.02 -2.16 -2.32; O -1.96 1.74 -1.82; O 1.68 -2.80 0.01; Ga 0.01 -3.28 -0.89", "trapped_electrons'_Kohn–Sham_level_eV": {"r²SCAN": -0.37, "HSE06": -0.86, "DD-PBE0": -1.57, "HISS": -1.3, "HSE06, relaxed": -0.96}, "formation_energy_eV": {"r²SCAN": 3.66, "HSE06": 3.41, "DD-PBE0": 3.45, "HISS": 3.87, "HSE06, relaxed": 3.4}}], "level_(+2/0)_from_the_conduction_edge_eV": {"r²SCAN": -0.09, "HSE06": -0.34, "DD-PBE0": -0.68, "HISS": -0.7, "HSE06, relaxed": -0.36}, "that_level_with_the_lower_forms_one_hop_away_eV": {"r²SCAN": 0.48, "HSE06": 0.31, "DD-PBE0": -0.02, "HISS": 0.09, "HSE06, relaxed": 0.28}, "stable_charge_at_the_conduction_edge,_before_any_hop": {"r²SCAN": "0", "HSE06": "0", "DD-PBE0": "0", "HISS": "0", "HSE06, relaxed": "0"}, "those_methods_agree_on_it": true, "levels_with_every_charge_at_the_chosen_site_eV": {"(+2/+1)": {"r²SCAN": -0.08, "HSE06": -0.34, "DD-PBE0": -0.69, "HISS": -0.74, "HSE06, relaxed": -0.35}, "(+1/0)": {"r²SCAN": -0.09, "HSE06": -0.34, "DD-PBE0": -0.67, "HISS": -0.66, "HSE06, relaxed": -0.36}}, "correlation_energy_U_there,_the_second_electron's_level_less_the_first's_eV": {"r²SCAN": -0.01, "HSE06": 0.01, "DD-PBE0": 0.01, "HISS": 0.08, "HSE06, relaxed": -0.02}, "notes": ["At charge +2, the film doesn't go back once the defect is undone, but in r²SCAN stays 0.18 eV over where it began.", "At charge +1, in r²SCAN, the highest filled level lies over the conduction edge or within 0.6 eV of it, so in a larger cell the band may take its electrons.", "At charge 0, the film doesn't go back once the defect is undone, but in r²SCAN stays 0.07 eV over where it began.", "In r²SCAN, HSE06, HISS and relaxed HSE06, the other charge is the stable one after that hop."], "note_on_the_runs": "A run of rough relaxations has up to four, with the time of all and the steps of the longest.", "run_times": ["rough r²SCAN relaxations of a search, in our DFT code, 41 runs (167 to 168 atoms): 72 to 778 s each on 8 vCPUs (AMD EPYC).", "relaxations with a learned potential, and not DFT, 2 runs (167 atoms): 5 to 6 s each on one shared H100.", "r²SCAN relaxation and single point, in our DFT code, 6 runs (167 to 168 atoms): 207 to 681 s each on 8 vCPUs (AMD EPYC).", "single points in HSE06, DD-PBE0, HISS, with the search for lower states, in our DFT code, 4 runs (167 to 168 atoms): 47 to 153 s each on one H200.", "HSE06 relaxation and single point, in our DFT code, 4 runs (167 to 168 atoms): 21 to 69 s each on one H200.", "rough r²SCAN relaxations of a search, in our DFT code, 3 runs (167 atoms): 138 to 742 s each on 4 vCPUs (AMD EPYC, Intel Xeon).", "the molecule O₂ in each method, in our DFT code (2 atoms): 46 s on one H200.", "r²SCAN force constants by finite differences, in our DFT code (168 atoms): 196 s on 8 vCPUs (AMD EPYC).", "single points in r²SCAN, HSE06, DD-PBE0, HISS, with the search for lower states, in our DFT code (168 atoms): 123 s on one H200.", "single points in HSE06, with the search for lower states, in our DFT code (168 atoms): 37 s on one H200."]}